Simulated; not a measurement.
{"formula": "FePaOsO6", "space_group": "C2/c", "property": "effective masses", "method": {"name": "r²SCAN+U without spin–orbit coupling or phonons, as the bare bands' conductivity masses, averaged over each edge's carriers at 300 K", "program": "The DFT code and BoltzTraP2 26.3.1"}, "notes": ["A carrier's mass is the harmonic mean over directions.", "The distance to the next band is the least at one k-point, among the states within 0.1 eV of the edge.", "A density-of-states mass is that of one band with both spins which would hold as many carriers.", "The moments are held in their order, which a real crystal may have lost at 300 K. Another order, even of nearly the same energy, can halve or double a heavy mass.", "These masses can depend strongly on the U, and with the same U two codes differed by a quarter in one of our tests. Real carriers in such a crystal may hop as small polarons, which are left out.", "In reality an actinide's 5f bands are much changed by spin–orbit coupling and by correlation, which are left out, so the figures for any edge that is made of them are only a rough guide.", "Coordinates of k are in the reciprocal axes of the conventional cell.", "The remaining notes are on the crystal's structure and ground state.", "Few compounds of Pa have been made, so a missing competing phase is likelier than usual.", "The magnetic orders were compared without spin–orbit coupling, which is strong on Os, and can change which is lowest.", "r²SCAN+U can choose the wrong magnetic order, or give one to a crystal that really has none.", "With a U, an order of the d orbitals can distort a crystal far more than it really does."], "caution": "Some of these results are doubtful; see the notes after them.", "values": {"electron_mass_mₑ": 1.4, "electron_masses_by_direction_mₑ": {"along b": 1.1, "at 4° from the normal to the bc plane": 1.2, "at 4° from c": 2.4}, "electron_density_of_states_mass_mₑ": 1.4, "effective_density_of_conduction_states_at_300_K_per_cm3": 4.2e+19, "conduction_bottom_at": "near k = (0.65, 0, 0.3)", "distance_to_the_next_conduction_band_of_its_spin_eV": 0.15, "distance_to_the_conduction_bottom_of_the_other_spin_eV": 1.62, "hole_mass_mₑ": 6.0, "hole_masses_by_direction_mₑ": {"at 18° from [101]": 2.8, "at 8° from [10−1]": 10, "along b": 24}, "hole_density_of_states_mass_mₑ": 7.0, "effective_density_of_valence_states_at_300_K_per_cm3": 4.6e+20, "valence_top_at": "near k = (0, 0.5, 0)", "distance_to_the_next_valence_band_of_its_spin_eV": 0.0, "distance_to_the_valence_top_of_the_other_spin_eV": 1.19}, "structure": {"cell": {"a": 5.489, "b": 9.252, "c": 8.826, "beta": 90.64}, "sites": [["Fe", "4a", 0, 0, 0], ["Pa", "4e", 0, 0.3375, 0.25], ["Os", "4e", 0, 0.6739, 0.25], ["O", "8f", 0.1441, 0.1696, 0.6282], ["O", "8f", 0.1505, 0.4803, 0.6296], ["O", "8f", 0.1952, 0.1699, 0.1313]], "relaxed_in": "r²SCAN+U (U = 2.5 eV on Fe)", "starting_structure": "a calculated one from the Alexandria database"}, "ground_state": {"method": "r²SCAN+U", "program": "dft", "energy_above_hull_meV_per_atom": 156, "magnetic_order": "ferrimagnetic"}, "notes_on_the_results": {"notes": ["The gap of these bands, 0.41 eV, is well under HSE06's, 1.08, but HSE06 can overstate the gaps of such compounds, so either may be the nearer.", "The real crystal may be a metal, without these band edges.", "A check of the slopes at some points suggests that the interpolation makes the holes about 9% too light.", "The remaining notes are on the crystal's structure and ground state.", "The crystal's relaxation began in space group P-31c with 18 atoms in the primitive cell, and didn't keep that symmetry.", "The crystal has moments on Os, which has no U, and in our tests on such compounds the gap in r²SCAN+U was typically a third of HSE06's."], "on_the_method": {"known_error": "We have no test on magnets or on bands as narrow as its holes', whose masses depend strongly on the functional and the U, and whose real carriers often hop as small polarons."}}, "run_times": {"this_property": ["r²SCAN+U single point with band energies, 6 runs (18 atoms, 180 k-points, spin-polarised): from 53 s (bands at 78 k-points) to 3.1 min (bands at 320 k-points) on 16 vCPUs (Intel Xeon), summing to 10 min.", "BoltzTraP2, band interpolation and Boltzmann transport (18 atoms, 6 bands, 589 irreducible k-points): 8 s on 4 vCPUs (AMD EPYC).", "Together these used 2.7 vCPU-hours."]}}